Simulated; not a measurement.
{"material": "amorphous SiO₂/largely crystalline HfO₂ with an oxide layer of 75% Na and 25% Dy", "family": "dipole layers between amorphous silica and largely crystalline hafnia", "design": {"dopant": "Na", "codopant": "Dy", "share": 25}, "added_cations_1e14_per_cm2": {"Dy": 1.81, "Na": 5.44}, "method": "Learned potentials made this structure. NEP89 quenched the two films, and PET-MAD relaxed them, and then, with every mass set to 25 u, melted the middle of the stack at 5000 K, held it at 3200 K for 4.5 ps, cooled it to 1400 K in 9 ps and then to 100 K, and relaxed it. r²SCAN in our DFT code at 500 eV (PAW, Γ point, dipole correction) then relaxed it for up to 12 steps, towards 0.12 eV/Å. Atoms tagged 0 stayed where the potentials put them, and those tagged 2 moved as one body. The undoped stacks' and crystalline oxides' values were calculated beforehand in our DFT code, with the same PAW files. A threshold shift is the vacuum step of a blank, which is the same stack with a layer of HfO₂, less this stack's. The learned potential is poor for open 4f shells, so it melted Y in place of Dy, and only the DFT relaxation tells the two apart. There Dy is trivalent, with its 4f electrons held in the core, so their levels are left out of the gap.", "check_against_measurements": "This method missed its check: for six elements, differences between mean shifts were 0.32 V off, where 0.25 was allowed and predicting no change gives 0.44. That supports a large change's direction, and not its size. The other quantities are unchecked. Measured with Dy alone, in other stacks: about −0.25 V from a 1 nm cap, of which an unknown share reached the interface (Van Elshocht et al., Journal of Vacuum Science and Technology B 27, 209, 2009). No measured shift was compared for Na.", "limits": "There is no silicon channel, gate metal or fixed charge, and the layer was put at the interface by hand. The potentials have no explicit long-range electrostatics. PET-MAD's energies favour large dipoles more than r²SCAN's do, so it probably exaggerates differences between layers. The slab's free faces can set its gap. The melt's height is fixed by an assumed volume for each oxide, which the added thickness mostly repeats.", "note": "This is one small glass. Its step scatters from glass to glass by 0.6 to 1.2 V, depending on the layer, so only the mean of many is a prediction. A state's shares are as our DFT code divides it among the atoms, and another division would give other shares.", "caution": "Some of these results are doubtful; see the notes after them.", "zero_of_the_shifts": "The blank only adds HfO₂ to HfO₂, which should shift nothing, yet its vacuum step lies 0.26 ± 0.05 V from that of the stack with no layer, for an unknown cause. So the zero of these shifts is unsure by about that much, and those from the blank were mostly more negative than the measured ones.", "threshold_shift_of_all_cells_V": {"mean": -1.34, "standard_error": 0.082, "cells": 127, "mean_from_the_stack_with_no_layer": -1.087}, "r2SCAN": {"vacuum_step_hafnia_less_silica_eV": -0.547, "slab_gap_eV": 4.202, "highest_filled_state_shares": {"Si": 0.0, "O": 0.95, "Hf": 0.04, "Na": 0.0, "Dy": 0.0}, "lowest_empty_state_shares": {"Si": 0.2, "O": 0.61, "Hf": 0.04, "Na": 0.12, "Dy": 0.03}, "threshold_shift_V": -0.858, "largest_force_left_eV_per_angstrom": 0.089, "dopants": {"Dy": {"effective_coordination_number": 3.77, "oxygen_bond_angstrom": 2.155, "share_of_its_oxygens_on_Si": 0.5, "share_of_its_oxygens_on_Hf": 0.5}, "Na": {"effective_coordination_number": 4.48, "oxygen_bond_angstrom": 2.447, "share_of_its_oxygens_on_Si": 0.56, "share_of_its_oxygens_on_Hf": 0.63}}, "Si_O_Si_bridges": 42, "oxygens_on_one_Si": 12, "O_O_bonds": 0}, "structure_from_the_learned_potentials": {"cell_angstrom": [10.5, 10.5, 28.0], "elements": "Si O Si O O Si Si O Si O O O O Si O Si O O O O Si O Si O O Si Si Si O O O O Si O O Si O O O Si O O O Si O Si O O O O O O O Si Si O O O O O O O Si Si Si O Si O O Si O O O Hf O O O Hf Hf O Hf O O O O O O O O O O Hf O O O Hf O O O Hf O O O O O Hf O O O Hf O Hf O Hf Hf O Hf O O O O O Hf Hf O Hf Hf O O O Hf O Hf Hf O O Hf O O O Hf O Hf Hf O Na O Dy Na O Na O Na O Na O Na Dy", "tags": "00001100011011111111101000011110101011010100110101001100111000000000110012211121221212212221111111212211222122122122121112221111221221122122211111111111111111", "positions_angstrom": [[4.75, 7.036, 8.465], [2.42, 5.132, 5.719], [0.911, 1.338, 5.984], [9.968, 1.146, 5.215], [8.094, 1.163, 11.825], [7.225, 5.545, 9.133], [4.015, 5.354, 6.097], [6.361, 6.863, 8.675], [9.177, 10.267, 5.648], [10.428, 7.948, 9.911], [10.096, 2.645, 16.974], [8.077, 5.046, 7.818], [2.378, 2.519, 12.482], [2.987, 0.019, 9.494], [6.188, 4.356, 9.508], [0.419, 8.363, 11.46], [1.197, 3.86, 10.348], [4.706, 9.529, 14.733], [4.211, 0.757, 8.688], [2.029, 9.227, 8.948], [2.174, 4.626, 9.241], [4.184, 5.686, 7.706], [3.66, 8.273, 11.176], [8.884, 2.545, 7.93], [4.571, 6.675, 5.309], [6.017, 2.934, 6.072], [1.333, 4.062, 6.313], [6.5, 1.274, 11.43], [2.046, 8.208, 11.566], [7.974, 6.008, 10.467], [3.784, 9.86, 10.769], [9.097, 10.41, 7.288], [1.548, 2.401, 11.156], [2.568, 8.235, 5.328], [2.028, 1.216, 10.111], [8.727, 3.839, 6.957], [10.378, 7.204, 12.46], [6.608, 0.875, 9.834], [7.56, 3.459, 5.867], [6.027, 10.29, 14.183], [10.188, 4.301, 6.32], [5.588, 2.638, 11.369], [1.618, 2.688, 5.478], [0.97, 7.788, 8.681], [1.572, 6.221, 8.998], [9.572, 0.743, 11.27], [4.386, 8.223, 7.405], [10.239, 9.826, 11.76], [6.209, 0.022, 7.324], [9.57, 0.664, 9.666], [0.701, 8.116, 7.146], [10.209, 9.089, 5.128], [0.006, 2.0, 11.681], [8.871, 2.308, 15.928], [6.171, 10.5, 5.694], [0.667, 1.459, 7.584], [8.566, 3.475, 14.884], [5.265, 5.114, 11.897], [4.004, 7.325, 9.86], [5.818, 1.536, 5.233], [7.659, 10.104, 5.118], [1.819, 3.884, 7.834], [4.148, 8.184, 5.782], [5.887, 1.155, 8.434], [1.2, 8.951, 5.842], [4.926, 4.071, 5.68], [9.696, 1.158, 8.174], [5.078, 9.391, 5.193], [5.773, 0.428, 12.622], [5.102, 4.1, 10.69], [1.77, 10.483, 5.854], [5.759, 2.565, 7.643], [10.499, 5.216, 15.489], [4.336, 2.513, 22.458], [0.335, 9.517, 20.869], [6.338, 4.751, 16.07], [2.219, 2.865, 16.979], [1.072, 9.422, 18.555], [7.002, 7.763, 21.355], [2.334, 7.087, 14.614], [4.338, 6.012, 22.456], [3.192, 0.764, 22.879], [7.741, 2.311, 17.18], [5.635, 7.762, 22.827], [9.06, 7.386, 15.358], [0.338, 6.015, 20.869], [5.586, 9.516, 20.871], [7.443, 5.833, 13.743], [0.383, 4.263, 22.824], [8.112, 2.513, 21.066], [8.114, 6.014, 21.064], [0.89, 4.365, 17.186], [4.448, 4.232, 18.523], [8.034, 6.064, 17.425], [1.991, 4.254, 19.228], [3.157, 5.992, 18.8], [9.994, 9.717, 17.25], [1.978, 0.744, 19.201], [8.442, 4.263, 22.877], [9.006, 6.308, 19.132], [5.583, 2.514, 20.87], [3.194, 7.764, 22.878], [9.944, 4.492, 18.664], [7.44, 7.752, 19.324], [0.332, 2.512, 20.866], [9.587, 2.512, 22.454], [3.191, 4.264, 22.882], [2.186, 7.784, 19.298], [5.633, 4.262, 22.827], [9.59, 9.512, 22.457], [9.533, 0.786, 19.191], [9.587, 6.012, 22.454], [0.386, 0.764, 22.826], [6.103, 5.276, 17.888], [1.751, 4.264, 21.353], [2.864, 9.514, 21.067], [8.951, 9.422, 15.428], [5.586, 6.013, 20.87], [9.984, 7.983, 18.956], [2.076, 5.985, 17.202], [7.363, 4.224, 19.253], [8.444, 0.765, 22.882], [4.338, 9.514, 22.456], [7.001, 0.763, 21.356], [7.366, 9.38, 14.103], [8.453, 9.57, 18.755], [0.429, 7.188, 14.438], [4.498, 1.171, 17.925], [2.861, 2.514, 21.068], [2.865, 6.012, 21.067], [3.18, 2.49, 18.642], [5.634, 0.765, 22.828], [1.75, 0.763, 21.352], [8.258, 5.464, 15.449], [9.262, 0.97, 15.16], [8.113, 9.514, 21.073], [1.752, 7.763, 21.353], [2.364, 9.332, 17.096], [8.444, 7.761, 22.881], [0.385, 7.765, 22.825], [7.0, 4.263, 21.353], [7.01, 0.614, 19.176], [6.292, 0.891, 17.218], [8.954, 2.64, 18.927], [0.272, 9.144, 14.619], [0.218, 3.107, 13.734], [4.721, 6.83, 17.762], [3.609, 8.029, 15.933], [10.087, 5.556, 10.77], [6.21, 1.088, 15.187], [1.089, 0.706, 16.1], [4.756, 7.956, 12.263], [3.464, 0.543, 12.801], [7.383, 9.692, 17.005], [6.011, 3.814, 13.922], [3.625, 4.25, 9.925], [4.165, 9.601, 19.105], [6.586, 6.779, 12.125]]}, "structure_after_r2SCAN": {"cell_angstrom": [10.5, 10.5, 28.0], "elements": "Si O Si O O Si Si O Si O O O O Si O Si O O O O Si O Si O O Si Si Si O O O O Si O O Si O O O Si O O O Si O Si O O O O O O O Si Si O O O O O O O Si Si Si O Si O O Si O O O Hf O O O Hf Hf O Hf O O O O O O O O O O Hf O O O Hf O O O Hf O O O O O Hf O O O Hf O Hf O Hf Hf O Hf O O O O O Hf Hf O Hf Hf O O O Hf O Hf Hf O O Hf O O O Hf O Hf Hf O Na O Dy Na O Na O Na O Na O Na Dy", "tags": "00001100011011111111101000011110101011010100110101001100111000000000110012211121221212212221111111212211222122122122121112221111221221122122211111111111111111", "positions_angstrom": [[4.75, 7.036, 8.465], [2.42, 5.132, 5.719], [0.911, 1.338, 5.984], [9.968, 1.146, 5.215], [8.133, 1.287, 11.79], [7.228, 5.548, 9.122], [4.015, 5.354, 6.097], [6.361, 6.863, 8.675], [9.177, 10.267, 5.648], [10.403, 7.981, 9.87], [10.361, 2.801, 16.682], [8.077, 5.046, 7.818], [2.477, 2.562, 12.421], [2.995, 0.013, 9.48], [6.177, 4.372, 9.475], [0.395, 8.389, 11.417], [1.2, 3.857, 10.338], [4.856, 9.678, 14.654], [4.226, 0.757, 8.691], [2.041, 9.232, 8.918], [2.17, 4.634, 9.238], [4.184, 5.686, 7.706], [3.642, 8.285, 11.172], [8.884, 2.545, 7.93], [4.571, 6.675, 5.309], [6.017, 2.934, 6.072], [1.333, 4.062, 6.313], [6.55, 1.34, 11.373], [2.021, 8.238, 11.499], [7.985, 6.004, 10.446], [3.787, 9.863, 10.757], [9.097, 10.41, 7.288], [1.596, 2.401, 11.131], [2.568, 8.235, 5.328], [2.045, 1.222, 10.076], [8.727, 3.839, 6.957], [10.395, 7.2, 12.39], [6.663, 0.9, 9.798], [7.56, 3.459, 5.867], [6.17, 10.403, 14.062], [10.188, 4.301, 6.32], [5.599, 2.67, 11.313], [1.618, 2.688, 5.478], [0.97, 7.788, 8.681], [1.572, 6.227, 9.0], [9.599, 0.794, 11.28], [4.386, 8.223, 7.405], [10.183, 9.832, 11.73], [6.209, 0.022, 7.324], [9.599, 0.705, 9.675], [0.701, 8.116, 7.146], [10.209, 9.089, 5.128], [0.088, 1.994, 11.708], [9.112, 2.468, 15.67], [6.171, 10.5, 5.694], [0.667, 1.459, 7.584], [8.791, 3.647, 14.64], [5.29, 5.152, 11.866], [4.014, 7.33, 9.861], [5.818, 1.536, 5.233], [7.659, 10.104, 5.118], [1.819, 3.884, 7.834], [4.148, 8.184, 5.782], [5.887, 1.155, 8.434], [1.2, 8.951, 5.842], [4.926, 4.071, 5.68], [9.696, 1.158, 8.174], [5.078, 9.391, 5.193], [5.826, 0.432, 12.497], [5.104, 4.132, 10.671], [1.77, 10.483, 5.854], [5.759, 2.565, 7.643], [10.701, 5.364, 15.296], [4.565, 2.727, 22.224], [0.564, 9.731, 20.635], [6.526, 4.838, 15.946], [2.477, 3.062, 16.754], [1.253, 9.649, 18.329], [7.231, 7.977, 21.121], [2.527, 7.204, 14.394], [4.567, 6.226, 22.222], [3.422, 0.978, 22.645], [7.995, 2.487, 16.923], [5.864, 7.976, 22.593], [9.23, 7.52, 15.191], [0.567, 6.229, 20.635], [5.815, 9.73, 20.637], [7.46, 6.0, 13.66], [0.612, 4.477, 22.59], [8.341, 2.727, 20.832], [8.343, 6.228, 20.83], [1.109, 4.519, 16.994], [4.636, 4.451, 18.354], [8.208, 6.257, 17.22], [2.176, 4.456, 18.992], [3.336, 6.201, 18.582], [10.171, 9.862, 17.011], [2.229, 0.954, 18.974], [8.671, 4.477, 22.643], [9.221, 6.488, 18.903], [5.812, 2.728, 20.636], [3.423, 7.978, 22.644], [10.119, 4.646, 18.424], [7.651, 7.952, 19.092], [0.562, 2.726, 20.632], [9.816, 2.726, 22.22], [3.42, 4.478, 22.648], [2.387, 8.006, 19.064], [5.862, 4.476, 22.592], [9.819, 9.726, 22.223], [9.832, 0.95, 18.922], [9.816, 6.226, 22.22], [0.615, 0.978, 22.592], [6.292, 5.474, 17.718], [1.98, 4.478, 21.119], [3.093, 9.728, 20.833], [9.142, 9.549, 15.212], [5.815, 6.227, 20.636], [10.185, 8.167, 18.742], [2.251, 6.193, 16.982], [7.562, 4.416, 19.034], [8.673, 0.979, 22.647], [4.567, 9.728, 22.222], [7.23, 0.977, 21.122], [7.503, 9.498, 13.948], [8.654, 9.751, 18.526], [0.619, 7.276, 14.311], [4.755, 1.404, 17.742], [3.09, 2.728, 20.834], [3.094, 6.226, 20.833], [3.404, 2.691, 18.433], [5.863, 0.979, 22.594], [1.979, 0.977, 21.118], [8.416, 5.604, 15.277], [9.436, 1.104, 14.916], [8.342, 9.728, 20.839], [1.981, 7.977, 21.119], [2.524, 9.54, 16.858], [8.672, 7.975, 22.647], [0.614, 7.979, 22.591], [7.229, 4.477, 21.119], [7.311, 0.904, 18.948], [6.523, 1.104, 16.994], [9.15, 2.77, 18.709], [0.462, 9.251, 14.411], [0.549, 3.404, 13.656], [4.894, 7.029, 17.547], [3.758, 8.144, 15.766], [10.069, 5.531, 10.817], [6.38, 1.26, 14.972], [1.314, 0.829, 15.794], [4.709, 7.97, 12.282], [3.556, 0.578, 12.814], [7.555, 9.876, 16.806], [6.098, 3.918, 13.874], [3.624, 4.275, 9.915], [4.349, 9.809, 18.854], [6.572, 6.857, 12.038]]}, "notes_on_the_results": {"known_limit": "Where our DFT code holds a lanthanide's 4f shell in the core, it uses pslibrary's PAW files with an added f projector. That projector was set by agreement with VASP, so a repeat in VASP isn't wholly independent. "}, "run_times": ["melt and quench of 2 cells with the learned potential PET-MAD, 64 runs (158 atoms): 2,603 to 5,170 s each on 4 vCPUs (AMD EPYC, Intel Xeon).", "r²SCAN relaxation in our DFT code, 127 runs (158 atoms): 119 to 779 s each on 16 vCPUs (AMD EPYC, Intel Xeon).", "HSE06 single point in our DFT code, 4 runs (158 atoms): 431 to 1,361 s each on 16 vCPUs (AMD EPYC, Intel Xeon)."]}